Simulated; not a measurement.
{"series": "Core levels of the products of the adsorption of HfCp(NMe2)3 on hydroxylated amorphous oxides", "what_changes": "the oxide", "about": "These values are gathered from the members' own records, and the series may have further members that aren't given here. A pair of members is compared in the methods that have both. The methods disagree on it if two put it in opposite orders, each by more than any stated margin, and it's otherwise too close to tell if one is within that margin. Signs are counted likewise. A percentage is null where the mean size is within the margin. Agreement between methods doesn't show that they're right.", "quantities": [{"quantity": "Hf 4f7/2 binding energy from the clean face's vacuum level, in eV", "methods_and_checks": ["Plane-wave PAW DFT in VASP 6.6.1, as the difference of total energies with and without a core hole, corrected on a surface for the hole's periodic images. Each functional takes the same structure, which r²SCAN+rVV10 in our DFT code relaxed, mostly from a learned potential's proposal. Each element's binding energies are tied to one measured line, so the functionals' agreement on their size shows little, and it's their changes between members that test them. The runs have a frozen core, and on our test molecules r²SCAN's 2p shifts of Al, Si, P and S were on average 6 to 7% larger than all-electron PySCF's, by up to 0.6 eV, and some metals' were off by as large a share or more. A small shift whose initial- and final-state parts nearly cancel can be off by a larger one. A member with unlike atoms of an element gives the sort that its note names. Unless the quantity names an element, that atom can be of another element from one member to the next, as the one that binds comes first. Outside metals each face has its own zero, its vacuum level, so a change of binding energy between faces includes that of their potentials, and spectra wouldn't show it as it stands. Members can differ in their site and coverage, and their own records have the known errors."], "members": [{"member": "amorphous SiO₂ with 4.1 OH per nm²", "note": "4f7/2 of Hf in C11H24HfN3, bonded to 3 N and 5 C, and to O of the surface; its sort is unchecked against measurements", "r²SCAN": 21.19, "HSE06": 21.15, "PBEsol": 20.86}, {"member": "amorphous HfO₂ with 6.7 OH per nm²", "note": "4f7/2 of Hf in C11H24HfN3, bonded to 3 N and 5 C, and to 2 O of the surface; its sort is unchecked against measurements", "r²SCAN": 19.95, "HSE06": 19.93, "PBEsol": 19.6}], "agreement": {"margin": 0.1, "all methods": {"on_each_member's_sign": {"agree": 2, "disagree": 0}, "on_each_pair's_order": {"agree": 1, "disagree": 0}}, "HSE06 against r²SCAN": {"on_each_member's_sign": {"agree": 2, "disagree": 0}, "on_each_pair's_order": {"agree": 1, "disagree": 0}, "mean_difference": -0.03, "mean_absolute_difference_as_percent_of_the_mean_size": 0.1, "mean_absolute_difference_in_changes_between_members_as_percent_of_their_mean_size": 1.6}, "PBEsol against r²SCAN": {"on_each_member's_sign": {"agree": 2, "disagree": 0}, "on_each_pair's_order": {"agree": 1, "disagree": 0}, "mean_difference": -0.34, "mean_absolute_difference_as_percent_of_the_mean_size": 1.7, "mean_absolute_difference_in_changes_between_members_as_percent_of_their_mean_size": 1.6}}}, {"quantity": "shift from free HfCp(NMe2)3's Hf bonded to 3 N and 5 C, in eV", "methods_and_checks": ["Plane-wave PAW DFT in VASP 6.6.1, as the difference of total energies with and without a core hole, corrected on a surface for the hole's periodic images. Each functional takes the same structure, which r²SCAN+rVV10 in our DFT code relaxed, mostly from a learned potential's proposal. Each element's binding energies are tied to one measured line, so the functionals' agreement on their size shows little, and it's their changes between members that test them. The runs have a frozen core, and on our test molecules r²SCAN's 2p shifts of Al, Si, P and S were on average 6 to 7% larger than all-electron PySCF's, by up to 0.6 eV, and some metals' were off by as large a share or more. A small shift whose initial- and final-state parts nearly cancel can be off by a larger one. A member with unlike atoms of an element gives the sort that its note names. Unless the quantity names an element, that atom can be of another element from one member to the next, as the one that binds comes first. Outside metals each face has its own zero, its vacuum level, so a change of binding energy between faces includes that of their potentials, and spectra wouldn't show it as it stands. Members can differ in their site and coverage, and their own records have the known errors."], "members": [{"member": "amorphous SiO₂ with 4.1 OH per nm²", "note": "4f7/2 of Hf in C11H24HfN3, bonded to 3 N and 5 C, and to O of the surface; counted from free HfCp(NMe2)3's Hf bonded to 3 N and 5 C; its sort is unchecked against measurements", "r²SCAN": 0.75, "HSE06": 0.77, "PBEsol": 0.69}, {"member": "amorphous HfO₂ with 6.7 OH per nm²", "note": "4f7/2 of Hf in C11H24HfN3, bonded to 3 N and 5 C, and to 2 O of the surface; counted from free HfCp(NMe2)3's Hf bonded to 3 N and 5 C; its sort is unchecked against measurements", "r²SCAN": -0.5, "HSE06": -0.46, "PBEsol": -0.57}], "agreement": {"margin": 0.1, "all methods": {"on_each_member's_sign": {"agree": 2, "disagree": 0}, "on_each_pair's_order": {"agree": 1, "disagree": 0}}, "HSE06 against r²SCAN": {"on_each_member's_sign": {"agree": 2, "disagree": 0}, "on_each_pair's_order": {"agree": 1, "disagree": 0}, "mean_difference": 0.03, "mean_absolute_difference_as_percent_of_the_mean_size": 4.8, "mean_absolute_difference_in_changes_between_members_as_percent_of_their_mean_size": 1.6}, "PBEsol against r²SCAN": {"on_each_member's_sign": {"agree": 2, "disagree": 0}, "on_each_pair's_order": {"agree": 1, "disagree": 0}, "mean_difference": -0.065, "mean_absolute_difference_as_percent_of_the_mean_size": 10.4, "mean_absolute_difference_in_changes_between_members_as_percent_of_their_mean_size": 0.8}}}, {"quantity": "N 1s binding energy from the clean face's vacuum level, in eV", "methods_and_checks": ["Plane-wave PAW DFT in VASP 6.6.1, as the difference of total energies with and without a core hole, corrected on a surface for the hole's periodic images. Each functional takes the same structure, which r²SCAN+rVV10 in our DFT code relaxed, mostly from a learned potential's proposal. Each element's binding energies are tied to one measured line, so the functionals' agreement on their size shows little, and it's their changes between members that test them. The runs have a frozen core, and on our test molecules r²SCAN's 2p shifts of Al, Si, P and S were on average 6 to 7% larger than all-electron PySCF's, by up to 0.6 eV, and some metals' were off by as large a share or more. A small shift whose initial- and final-state parts nearly cancel can be off by a larger one. A member with unlike atoms of an element gives the sort that its note names. Unless the quantity names an element, that atom can be of another element from one member to the next, as the one that binds comes first. Outside metals each face has its own zero, its vacuum level, so a change of binding energy between faces includes that of their potentials, and spectra wouldn't show it as it stands. Members can differ in their site and coverage, and their own records have the known errors."], "members": [{"member": "amorphous SiO₂ with 4.1 OH per nm²", "note": "1s of N in C11H24HfN3, bonded to H, 2 C and Hf; its sort is unchecked against measurements", "r²SCAN": 405.05, "HSE06": 405.11, "PBEsol": 405.07}, {"member": "amorphous HfO₂ with 6.7 OH per nm²", "note": "1s of N in C11H24HfN3, bonded to H, 2 C and Hf; its sort is unchecked against measurements", "r²SCAN": 403.47, "HSE06": 403.51, "PBEsol": 403.48}], "agreement": {"margin": 0.1, "all methods": {"on_each_member's_sign": {"agree": 2, "disagree": 0}, "on_each_pair's_order": {"agree": 1, "disagree": 0}}, "HSE06 against r²SCAN": {"on_each_member's_sign": {"agree": 2, "disagree": 0}, "on_each_pair's_order": {"agree": 1, "disagree": 0}, "mean_difference": 0.05, "mean_absolute_difference_as_percent_of_the_mean_size": 0.0, "mean_absolute_difference_in_changes_between_members_as_percent_of_their_mean_size": 1.3}, "PBEsol against r²SCAN": {"on_each_member's_sign": {"agree": 2, "disagree": 0}, "on_each_pair's_order": {"agree": 1, "disagree": 0}, "mean_difference": 0.015, "mean_absolute_difference_as_percent_of_the_mean_size": 0.0, "mean_absolute_difference_in_changes_between_members_as_percent_of_their_mean_size": 0.6}}}, {"quantity": "shift from free HfCp(NMe2)3's N bonded to 2 C and Hf, in eV", "methods_and_checks": ["Plane-wave PAW DFT in VASP 6.6.1, as the difference of total energies with and without a core hole, corrected on a surface for the hole's periodic images. Each functional takes the same structure, which r²SCAN+rVV10 in our DFT code relaxed, mostly from a learned potential's proposal. Each element's binding energies are tied to one measured line, so the functionals' agreement on their size shows little, and it's their changes between members that test them. The runs have a frozen core, and on our test molecules r²SCAN's 2p shifts of Al, Si, P and S were on average 6 to 7% larger than all-electron PySCF's, by up to 0.6 eV, and some metals' were off by as large a share or more. A small shift whose initial- and final-state parts nearly cancel can be off by a larger one. A member with unlike atoms of an element gives the sort that its note names. Unless the quantity names an element, that atom can be of another element from one member to the next, as the one that binds comes first. Outside metals each face has its own zero, its vacuum level, so a change of binding energy between faces includes that of their potentials, and spectra wouldn't show it as it stands. Members can differ in their site and coverage, and their own records have the known errors."], "members": [{"member": "amorphous SiO₂ with 4.1 OH per nm²", "note": "1s of N in C11H24HfN3, bonded to H, 2 C and Hf; counted from free HfCp(NMe2)3's N bonded to 2 C and Hf (the mean of 3 such atoms, at 402.88 eV in r²SCAN, which lie from 402.71 to 402.98); its sort is unchecked against measurements", "r²SCAN": 2.17, "HSE06": 2.24, "PBEsol": 1.99}, {"member": "amorphous HfO₂ with 6.7 OH per nm²", "note": "1s of N in C11H24HfN3, bonded to H, 2 C and Hf; counted from free HfCp(NMe2)3's N bonded to 2 C and Hf (the mean of 3 such atoms, at 402.88 eV in r²SCAN, which lie from 402.71 to 402.98); its sort is unchecked against measurements", "r²SCAN": 0.6, "HSE06": 0.64, "PBEsol": 0.4}], "agreement": {"margin": 0.1, "all methods": {"on_each_member's_sign": {"agree": 2, "disagree": 0}, "on_each_pair's_order": {"agree": 1, "disagree": 0}}, "HSE06 against r²SCAN": {"on_each_member's_sign": {"agree": 2, "disagree": 0}, "on_each_pair's_order": {"agree": 1, "disagree": 0}, "mean_difference": 0.055, "mean_absolute_difference_as_percent_of_the_mean_size": 4.0, "mean_absolute_difference_in_changes_between_members_as_percent_of_their_mean_size": 1.9}, "PBEsol against r²SCAN": {"on_each_member's_sign": {"agree": 2, "disagree": 0}, "on_each_pair's_order": {"agree": 1, "disagree": 0}, "mean_difference": -0.19, "mean_absolute_difference_as_percent_of_the_mean_size": 13.7, "mean_absolute_difference_in_changes_between_members_as_percent_of_their_mean_size": 1.3}}}, {"quantity": "C 1s binding energy from the clean face's vacuum level, in eV", "methods_and_checks": ["Plane-wave PAW DFT in VASP 6.6.1, as the difference of total energies with and without a core hole, corrected on a surface for the hole's periodic images. Each functional takes the same structure, which r²SCAN+rVV10 in our DFT code relaxed, mostly from a learned potential's proposal. Each element's binding energies are tied to one measured line, so the functionals' agreement on their size shows little, and it's their changes between members that test them. The runs have a frozen core, and on our test molecules r²SCAN's 2p shifts of Al, Si, P and S were on average 6 to 7% larger than all-electron PySCF's, by up to 0.6 eV, and some metals' were off by as large a share or more. A small shift whose initial- and final-state parts nearly cancel can be off by a larger one. A member with unlike atoms of an element gives the sort that its note names. Unless the quantity names an element, that atom can be of another element from one member to the next, as the one that binds comes first. Outside metals each face has its own zero, its vacuum level, so a change of binding energy between faces includes that of their potentials, and spectra wouldn't show it as it stands. Members can differ in their site and coverage, and their own records have the known errors."], "members": [{"member": "amorphous SiO₂ with 4.1 OH per nm²", "note": "1s of C in C11H24HfN3, bonded to 3 H and N; its sort is unchecked against measurements", "r²SCAN": 290.43, "HSE06": 290.44, "PBEsol": 290.39}, {"member": "amorphous HfO₂ with 6.7 OH per nm²", "note": "1s of C in C11H24HfN3, bonded to 3 H and N; its sort is unchecked against measurements", "r²SCAN": 289.35, "HSE06": 289.38, "PBEsol": 289.3}], "agreement": {"margin": 0.1, "all methods": {"on_each_member's_sign": {"agree": 2, "disagree": 0}, "on_each_pair's_order": {"agree": 1, "disagree": 0}}, "HSE06 against r²SCAN": {"on_each_member's_sign": {"agree": 2, "disagree": 0}, "on_each_pair's_order": {"agree": 1, "disagree": 0}, "mean_difference": 0.02, "mean_absolute_difference_as_percent_of_the_mean_size": 0.0, "mean_absolute_difference_in_changes_between_members_as_percent_of_their_mean_size": 1.9}, "PBEsol against r²SCAN": {"on_each_member's_sign": {"agree": 2, "disagree": 0}, "on_each_pair's_order": {"agree": 1, "disagree": 0}, "mean_difference": -0.045, "mean_absolute_difference_as_percent_of_the_mean_size": 0.0, "mean_absolute_difference_in_changes_between_members_as_percent_of_their_mean_size": 0.9}}}, {"quantity": "shift from free HfCp(NMe2)3's C bonded to 3 H and N, in eV", "methods_and_checks": ["Plane-wave PAW DFT in VASP 6.6.1, as the difference of total energies with and without a core hole, corrected on a surface for the hole's periodic images. Each functional takes the same structure, which r²SCAN+rVV10 in our DFT code relaxed, mostly from a learned potential's proposal. Each element's binding energies are tied to one measured line, so the functionals' agreement on their size shows little, and it's their changes between members that test them. The runs have a frozen core, and on our test molecules r²SCAN's 2p shifts of Al, Si, P and S were on average 6 to 7% larger than all-electron PySCF's, by up to 0.6 eV, and some metals' were off by as large a share or more. A small shift whose initial- and final-state parts nearly cancel can be off by a larger one. A member with unlike atoms of an element gives the sort that its note names. Unless the quantity names an element, that atom can be of another element from one member to the next, as the one that binds comes first. Outside metals each face has its own zero, its vacuum level, so a change of binding energy between faces includes that of their potentials, and spectra wouldn't show it as it stands. Members can differ in their site and coverage, and their own records have the known errors."], "members": [{"member": "amorphous SiO₂ with 4.1 OH per nm²", "note": "1s of C in C11H24HfN3, bonded to 3 H and N; counted from free HfCp(NMe2)3's C bonded to 3 H and N; its sort is unchecked against measurements", "r²SCAN": -0.32, "HSE06": -0.33, "PBEsol": -0.34}, {"member": "amorphous HfO₂ with 6.7 OH per nm²", "note": "1s of C in C11H24HfN3, bonded to 3 H and N; counted from free HfCp(NMe2)3's C bonded to 3 H and N; its sort is unchecked against measurements", "r²SCAN": -1.4, "HSE06": -1.38, "PBEsol": -1.43}], "agreement": {"margin": 0.1, "all methods": {"on_each_member's_sign": {"agree": 2, "disagree": 0}, "on_each_pair's_order": {"agree": 1, "disagree": 0}}, "HSE06 against r²SCAN": {"on_each_member's_sign": {"agree": 2, "disagree": 0}, "on_each_pair's_order": {"agree": 1, "disagree": 0}, "mean_difference": 0.005, "mean_absolute_difference_as_percent_of_the_mean_size": 1.7, "mean_absolute_difference_in_changes_between_members_as_percent_of_their_mean_size": 2.8}, "PBEsol against r²SCAN": {"on_each_member's_sign": {"agree": 2, "disagree": 0}, "on_each_pair's_order": {"agree": 1, "disagree": 0}, "mean_difference": -0.025, "mean_absolute_difference_as_percent_of_the_mean_size": 2.9, "mean_absolute_difference_in_changes_between_members_as_percent_of_their_mean_size": 0.9}}}, {"quantity": "shift from free HfCp(NMe2)3's C bonded to H, 2 C and Hf, in eV", "methods_and_checks": ["Plane-wave PAW DFT in VASP 6.6.1, as the difference of total energies with and without a core hole, corrected on a surface for the hole's periodic images. Each functional takes the same structure, which r²SCAN+rVV10 in our DFT code relaxed, mostly from a learned potential's proposal. Each element's binding energies are tied to one measured line, so the functionals' agreement on their size shows little, and it's their changes between members that test them. The runs have a frozen core, and on our test molecules r²SCAN's 2p shifts of Al, Si, P and S were on average 6 to 7% larger than all-electron PySCF's, by up to 0.6 eV, and some metals' were off by as large a share or more. A small shift whose initial- and final-state parts nearly cancel can be off by a larger one. A member with unlike atoms of an element gives the sort that its note names. Unless the quantity names an element, that atom can be of another element from one member to the next, as the one that binds comes first. Outside metals each face has its own zero, its vacuum level, so a change of binding energy between faces includes that of their potentials, and spectra wouldn't show it as it stands. Members can differ in their site and coverage, and their own records have the known errors."], "members": [{"member": "amorphous SiO₂ with 4.1 OH per nm²", "note": "1s of C in C11H24HfN3, bonded to H, 2 C and Hf; counted from free HfCp(NMe2)3's C bonded to H, 2 C and Hf; its sort is unchecked against measurements", "r²SCAN": 0.24, "HSE06": 0.25, "PBEsol": 0.21}, {"member": "amorphous HfO₂ with 6.7 OH per nm²", "note": "1s of C in C11H24HfN3, bonded to H, 2 C and Hf; counted from free HfCp(NMe2)3's C bonded to H, 2 C and Hf; its sort is unchecked against measurements", "r²SCAN": -1.66, "HSE06": -1.66, "PBEsol": -1.68}], "agreement": {"margin": 0.1, "all methods": {"on_each_member's_sign": {"agree": 2, "disagree": 0}, "on_each_pair's_order": {"agree": 1, "disagree": 0}}, "HSE06 against r²SCAN": {"on_each_member's_sign": {"agree": 2, "disagree": 0}, "on_each_pair's_order": {"agree": 1, "disagree": 0}, "mean_difference": 0.005, "mean_absolute_difference_as_percent_of_the_mean_size": 0.5, "mean_absolute_difference_in_changes_between_members_as_percent_of_their_mean_size": 0.5}, "PBEsol against r²SCAN": {"on_each_member's_sign": {"agree": 2, "disagree": 0}, "on_each_pair's_order": {"agree": 1, "disagree": 0}, "mean_difference": -0.025, "mean_absolute_difference_as_percent_of_the_mean_size": 2.6, "mean_absolute_difference_in_changes_between_members_as_percent_of_their_mean_size": 0.5}}}, {"quantity": "shift from the substrate's own line, of a surface atom that the species has changed, in eV", "methods_and_checks": ["Plane-wave PAW DFT in VASP 6.6.1, as the difference of total energies with and without a core hole, corrected on a surface for the hole's periodic images. Each functional takes the same structure, which r²SCAN+rVV10 in our DFT code relaxed, mostly from a learned potential's proposal. Each element's binding energies are tied to one measured line, so the functionals' agreement on their size shows little, and it's their changes between members that test them. The runs have a frozen core, and on our test molecules r²SCAN's 2p shifts of Al, Si, P and S were on average 6 to 7% larger than all-electron PySCF's, by up to 0.6 eV, and some metals' were off by as large a share or more. A small shift whose initial- and final-state parts nearly cancel can be off by a larger one. A member with unlike atoms of an element gives the sort that its note names. Unless the quantity names an element, that atom can be of another element from one member to the next, as the one that binds comes first. Outside metals each face has its own zero, its vacuum level, so a change of binding energy between faces includes that of their potentials, and spectra wouldn't show it as it stands. Members can differ in their site and coverage, and their own records have the known errors."], "members": [{"member": "amorphous SiO₂ with 4.1 OH per nm²", "note": "1s of surface O bonded to Si, and to Hf of the species; its sort is unchecked against measurements", "r²SCAN": -1.91, "HSE06": -1.91, "PBEsol": -1.83}, {"member": "amorphous HfO₂ with 6.7 OH per nm²", "note": "1s of surface O bonded to 2 Hf, and to Hf of the species; its sort is unchecked against measurements", "r²SCAN": -0.07, "HSE06": -0.08, "PBEsol": -0.11}], "agreement": {"margin": 0.1, "all methods": {"on_each_member's_sign": {"agree": 1, "disagree": 0, "too_close_to_tell": 1}, "on_each_pair's_order": {"agree": 1, "disagree": 0}}, "HSE06 against r²SCAN": {"on_each_member's_sign": {"agree": 1, "disagree": 0, "too_close_to_tell": 1}, "on_each_pair's_order": {"agree": 1, "disagree": 0}, "mean_difference": -0.005, "mean_absolute_difference_as_percent_of_the_mean_size": 0.5, "mean_absolute_difference_in_changes_between_members_as_percent_of_their_mean_size": 0.5}, "PBEsol against r²SCAN": {"on_each_member's_sign": {"agree": 1, "disagree": 0, "too_close_to_tell": 1}, "on_each_pair's_order": {"agree": 1, "disagree": 0}, "mean_difference": 0.02, "mean_absolute_difference_as_percent_of_the_mean_size": 6.1, "mean_absolute_difference_in_changes_between_members_as_percent_of_their_mean_size": 6.5}}}]}